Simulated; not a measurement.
{"step": "Pt(CH3)3(Cp)* → Pt(CH2)(CH3)2(Cp)* + H*", "abbreviations": {"Cp": "cyclopentadienyl, C5H5"}, "face": "PtSi(011)", "about": "Part of a network of reactions for the thermal atomic layer deposition of PtSi on itself. The slab was cut from the crystal at rev-vdW-DF2's lattice (a = 5.657, b = 3.626, c = 5.967 Å), and is 8.2 Å thick, with its lowest 50% of atoms held and Si outermost. In rev-vdW-DF2 it had the lowest surface energy of 37 endings of 9 low-index faces that aren't polar, each in its smallest cell, at chemical potentials midway between those of the film's equilibria with its two neighbouring solids. In rev-vdW-DF2's tests of this slab with Cl, CO and an adatom, a finer k-mesh than the energies' moved an energy of adsorption by up to 0.02 eV (1.4%), and more held layers by 0.11 eV (9.7%), where the percentages are of those energies' mean size.", "method": "Plane-wave PAW DFT in our DFT code. rev-vdW-DF2 made the structures and vibrations, from starts that learned potentials proposed, and r²SCAN+rVV10, optB88-vdW and RPBE are single points on those structures. optB88-vdW is close kin to rev-vdW-DF2, so their agreement shows little, and RPBE has no dispersion, so it binds large fragments too weakly. A star marks what is adsorbed. Each fragment is alone in its cell on a clean face, where a film that grows is crowded and rough. Energies are electronic, with no zero-point energy unless they say so. The slab is Pt48Si48, with its lowest 48 atoms held, in a cell of 1.58 nm² by 27.5 Å, with a dipole correction. Its k-mesh is 2×2 shifted for structures and 2×2 shifted for energies, which are extrapolated from a Gaussian smearing of 0.2 eV. Each energy had a search for lower electronic states. rev-vdW-DF2's also tested for a magnet, and the other methods have spin only where it found one. Wavenumbers are with the slab held still, so by the reduced mass the stretch of a bond to one of its atoms is too low, by up to about half where that atom is much the lighter. Reactants and products are each at their lowest found, and apart, from runs that aren't among those timed here. For a metal complex that any cycle doses, a whole silane, H2, O2, O3 and N2O, that is only among the forms in which it lands from the gas. Free molecules and solids were relaxed in rev-vdW-DF2 too, in cells and meshes of their own, and each method has one cutoff for them and the slab. Atoms count as bonded within 1.22 times the sum of their covalent radii plus 0.1 Å, and hollows of different stacking aren't told apart.", "search": "The learned potential PET-MAD began 18 scans and 40 guesses with the bonds half made, and refined the lowest, which it also tried at 24 other places. Another learned potential climbed from 32 copies of the lowest tops. DFT tried 2 of the lowest paths, and a lower one may exist. Moves between sites and conformers are taken to be faster than the step. One calculator jumped between all these structures, which is the likely cause of any warning on its trajectory's energy.", "known_errors": ["Against 15 barriers of small molecules on Ru, Rh, Ir and NiAl, derived from measurements (three are those of functionals that match molecular beams, one of them RPBE), the mean absolute error was 0.41 eV (46% of the mean size) in rev-vdW-DF2, 0.50 (55%) in r²SCAN+rVV10, 0.35 (39%) in optB88-vdW and 0.16 (18%) in RPBE. On average rev-vdW-DF2 put the 7 from the gas 0.56 eV (77%) too low, the 5 splittings on the surface 0.29 eV (31%) too low and the 3 recombinations 0.28 eV (22%) too high. In rev-vdW-DF2, 29 differences between them of over 0.2 eV (0.87 on average) were 58% off, and 86% had the right sign. So rev-vdW-DF2 missed our pass mark (0.2 eV and 25%, with differences under 50% off and 85% right in sign). RPBE met it. Trends between faces are barely tested. No measured case had a halogen, a precursor or a large ligand, or was on Mo or a silicide.", "In all 26 whole reactions that were checked against tabulated enthalpies (of metal halides, carbonyls and RuO₄), all four methods put the way from the gaseous precursor to the film too far uphill, by a mean 1.6 to 1.9 eV a molecule (47% to 57% of the mean size). Their spread doesn't show this error, and how it's shared among the steps is unknown.", "A random 162 steps were searched again on PET-MAD alone, about three times as hard and from another seed. In rev-vdW-DF2 its top was over 0.1 eV lower (about 14% of a typical barrier) in 24, and that much higher in 11. Only 10 of the lower ones were converged saddles that lead to the products, and those were at most 0.5 eV lower.", "As a test of the program alone, VASP made r²SCAN+rVV10 single points on the same structures for 1099 steps of smaller fragments without spin. Its barriers differed from our DFT code's by a mean 0.004 eV (0.6% of their mean size), and by at most 0.03."], "outcome": "The top is a saddle that was converged on DFT's forces, with a negative curvature along its mode. DFT relaxations from its two sides gave the structures before and after it. Those could stop at 0.05 eV/Å, so either may be a shelf and no true minimum.", "top_above_the_reactants_eV": {"r²SCAN+rVV10": 1.15, "optB88-vdW": 1.19, "RPBE": 1.34}, "top_above_the_free_molecule_eV": {"r²SCAN+rVV10": 0.09, "optB88-vdW": 0.28, "RPBE": 1.46, "signs": "agree"}, "reaction_energy_eV": {"rev-vdW-DF2": -2.2, "r²SCAN+rVV10": -2.67, "optB88-vdW": -2.21, "RPBE": -1.51, "range": "1.16 eV, 54% of their mean size (0.47 eV without RPBE)", "signs": "agree"}, "rates": {"about": "By transition-state theory, at kT/h over the highest in free energy of the top and the two sides, with no tunnelling, diffusion or count of equivalent paths. Where two fragments meet, a constant is per site, and is to be multiplied by both coverages. The adsorbate's atoms vibrate harmonically on a rigid slab, with imaginary modes and those under 50 cm⁻¹ raised to that, which understates the entropy of what is loosely bound.", "°C": [200, 300, 400], "forward": {"rev-vdW-DF2_zero_point_change_to_the_top_eV": -0.14, "rev-vdW-DF2_prefactor_over_the_top_at_300_°C_per_s": "5.2e+11", "log10_rate_constant_per_s": {"rev-vdW-DF2": [1.1, 3.0, 4.3], "r²SCAN+rVV10": [0.9, 2.8, 4.2], "optB88-vdW": [0.5, 2.5, 3.9], "RPBE": [-1.1, 1.2, 2.7], "range": [2.2, 1.8, 1.6], "range_without_RPBE": [0.6, 0.5, 0.4]}}, "backward": {"rev-vdW-DF2_zero_point_change_to_the_top_eV": -0.01, "rev-vdW-DF2_prefactor_over_the_top_at_300_°C_per_s": "7.9e+13", "log10_rate_constant_per_s": {"rev-vdW-DF2": [-21.6, -15.4, -11.0], "r²SCAN+rVV10": [-26.8, -19.6, -14.6], "optB88-vdW": [-22.4, -16.0, -11.5], "RPBE": [-16.5, -11.1, -7.4], "range": [10.3, 8.5, 7.2], "range_without_RPBE": [5.2, 4.2, 3.6]}}, "from_the_gas": {"about": "Of an ideal gas that is trapped at every collision, and then either leaves or takes this step, on 15 sites a nm².", "collisions_per_site_and_s_at_10_Pa": [4600.0, 4200.0, 3900.0], "log10_chance_per_collision": {"rev-vdW-DF2": [-8.6, -8.1, -7.7], "r²SCAN+rVV10": [-6.3, -6.2, -6.1], "optB88-vdW": [-8.3, -7.9, -7.5], "RPBE": [-20.8, -18.2, -16.3], "range": [14.5, 12.0, 10.2], "range_without_RPBE": [2.3, 1.9, 1.6]}}}, "in_rev-vdW-DF2": {"apart": {"Pt(CH3)3(Cp)*": "C to 1 Si", "Pt(CH2)(CH3)2(Cp)*": "Pt to 1 Si; C to 1 Si (×3)", "H*": "H to 1 Si"}, "along_the_path": {"before": {"eV_against_the_top_on_the_structures_mesh": -0.86, "parting_C6–H9_Å": 1.1, "bonded": "no bond to the slab"}, "top": {"eV_against_the_top_on_the_structures_mesh": 0.0, "parting_C6–H9_Å": 1.34, "bonded": "C to 1 Si; H to 1 Si"}, "after": {"eV_against_the_top_on_the_structures_mesh": -1.28, "parting_C6–H9_Å": 2.9, "bonded": "C to 1 Si; H to 1 Pt"}}, "at_the_top": {"bonds_to_the_slab_Å": {"C6–Si(s)": [2.04], "H9–Si(s)": [1.75]}, "own_bonds_Å": {"Pt1–C2": 2.08, "Pt1–C6": 2.11, "C6–H9": 1.34, "Pt1–C10": 2.08, "Pt1–C14": 2.3, "Pt1–C16": 2.37, "C14–C16": 1.42, "Pt1–C18": 2.39, "C16–C18": 1.44, "Pt1–C20": 2.33, "C18–C20": 1.41, "Pt1–C22": 2.25, "C14–C22": 1.44, "C20–C22": 1.44}, "bader_charge_e": -0.18, "bader_charges_e": {"Pt1": 0.5, "C2": -0.09, "C6": -0.68, "C10": -0.08, "C14": -0.07, "C16": -0.09, "C18": -0.09, "C20": -0.07, "C22": -0.11}, "work_function_eV": {"clean": 5.07, "with_it": 4.09}, "largest_move_of_a_slab_atom_Å": 0.08, "wavenumbers_cm-1": "736i 21 31 41 56 64 92 110 145 148 165 199 239 246 257 276 305 392 492 525 531 562 564 575 758 782 800 806 813 816 823 836 853 858 894 897 981 994 1002 1040 1045 1105 1139 1207 1232 1242 1245 1328 1337 1399 1410 1417 1422 1424 1429 1450 2858 2929 2944 2952 3022 3032 3033 3042 3116 3123 3140 3145 3156", "structure_Å": "Pt1 0.00 0.00 3.29; C2 1.69 1.05 3.91; H3 1.90 1.83 3.17; H4 2.56 0.39 4.02; H5 1.47 1.51 4.88; C6 1.24 -0.72 1.74; H7 1.33 -1.81 1.68; H8 2.23 -0.38 2.10; H9 1.85 -0.13 0.70; C10 0.80 -1.65 4.28; H11 0.59 -1.55 5.35; H12 1.89 -1.72 4.13; H13 0.33 -2.55 3.88; C14 -1.40 1.75 3.79; H15 -0.98 2.72 4.04; C16 -1.80 1.33 2.50; H17 -1.75 1.92 1.59; C18 -2.29 -0.02 2.61; H19 -2.67 -0.62 1.79; C20 -2.19 -0.42 3.96; H21 -2.47 -1.40 4.36; C22 -1.61 0.66 4.71; H23 -1.44 0.68 5.78; Si(s) 0.30 -0.47 -0.06"}}, "notes": ["Pt(CH3)3(Cp)* is taken as it lands from the gas, with no full bond from its Pt to the slab. A form with one may be much lower, and may be the one in which it lands on another face.", "In RPBE the reactant lies above the free molecule at this structure, so that method's rates here mean little."], "run_times": ["a search for a fragment's poses with the learned potential PET-MAD (119 atoms): 1,479 s on 16 vCPUs (Intel Xeon).", "a search for a step's saddles with the learned potential PET-MAD (119 atoms): 1,613 s on 16 vCPUs (AMD EPYC).", "rev-vdW-DF2 search for a saddle and its ends in our DFT code, with the learned potential PET-MAD choosing the steps, 2 runs (119 atoms): 1,050 to 1,650 s each on 16 vCPUs (AMD EPYC, Intel Xeon).", "rev-vdW-DF2 relaxation of a slab in our DFT code (96 atoms): 43 s on 16 vCPUs (AMD EPYC).", "rev-vdW-DF2 single point on a slab in our DFT code, with a search for lower electronic states, 3 runs (96 to 119 atoms): 36 to 923 s each on 16 vCPUs (AMD EPYC, Intel Xeon).", "r²SCAN+rVV10 single point on a slab in our DFT code, with a search for lower electronic states, 2 runs (96 to 119 atoms): 139 to 182 s each on 16 vCPUs (AMD EPYC).", "optB88-vdW single point on a slab in our DFT code, with a search for lower electronic states, 2 runs (96 to 119 atoms): 39 to 128 s each on 16 vCPUs (AMD EPYC, Intel Xeon).", "RPBE single point on a slab in our DFT code, with a search for lower electronic states, 2 runs (96 to 119 atoms): 25 to 47 s each on 16 vCPUs (AMD EPYC).", "searches for saddles and their ends with a learned potential, and not DFT (119 atoms): 22 s on one shared H100.", "rev-vdW-DF2 force constants of an adsorbate by finite differences in our DFT code, 4 runs (119 atoms): 726 to 1,260 s each on 16 vCPUs (AMD EPYC)."]}